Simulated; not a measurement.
{"formula": "BeAlSiO4(OH)", "space_group": "P2_1/c", "property": "relaxed structure and ground state", "method": {"name": "BLYP", "program": "dft", "in_general": "The crystal is relaxed with density functional theory in a plane-wave PAW code, using BLYP, a GGA functional, with spin. DFT starts from a learned potential's guess (PET-MAD or PET-OMat) where that lies near the starting structure, and from the starting structure too where the guess goes far. A few collinear magnetic orders are tried wherever a moment survives, and the relaxation keeps the starting symmetry unless such an order lowers it. All this is at 0 K, for perfectly ordered crystals, without zero-point energy, spin–orbit coupling, a Hubbard U or long-range dispersion forces."}, "values": {"volume_Å3_per_atom": 9.11, "density_g_per_cm3": 2.94, "formation_energy_eV_per_atom": -2.665, "band_gap_eV": 5.43, "least_direct_gap_eV": 5.55, "magnetic_order": "none"}, "structure": {"cell": {"a": 4.707, "b": 14.598, "c": 4.853, "beta": 100.52}, "sites": [["Be", "4e", 0.0448, 0.1989, 0.324], ["Al", "4e", 0.4559, 0.5555, 0.25], ["H", "4e", 0.5112, 0.2033, 0.4717], ["Si", "4e", 0.0363, 0.6009, 0.6782], ["O", "4e", 0.0205, 0.6999, 0.8442], ["O", "4e", 0.1515, 0.6242, 0.3821], ["O", "4e", 0.2654, 0.5344, 0.8827], ["O", "4e", 0.2855, 0.052, 0.9008], ["O", "4e", 0.3774, 0.1673, 0.3382]], "relaxed_in": "BLYP", "starting_structure": "a measured one from the Crystallography Open Database", "before_relaxation": {"space_group": "P2_1/c", "cell": {"a": 4.634, "b": 14.322, "c": 4.78, "beta": 100.31}, "sites": [["Be", "4e", 0.0429, 0.1994, 0.3259], ["Al", "4e", 0.4571, 0.5553, 0.2488], ["H", "4e", 0.489, 0.198, 0.437], ["Si", "4e", 0.0364, 0.6003, 0.6775], ["O", "4e", 0.0248, 0.6998, 0.8431], ["O", "4e", 0.1521, 0.623, 0.38], ["O", "4e", 0.263, 0.5324, 0.8818], ["O", "4e", 0.2887, 0.0531, 0.8994], ["O", "4e", 0.3794, 0.168, 0.3404]]}}, "measured": ["Measured at an unlisted temperature: a = 4.634 Å, b = 14.322 Å, c = 4.780 Å and β = 100.31° (Hazen et al., American Mineralogist 71, 977, 1986; COD 9001014). The relaxed volume is 5.0% larger. In the measured cell, the relaxed fractional coordinates put every atom but H within 0.04 Å of its measured place, and every H within 0.20 Å. A measured place of H is often rough, above all where it was found with X-rays, which hardly see H and put it too near the atom that it is bonded to."], "notes_on_the_results": {"notes": ["Relaxed BeAlSiO₄(OH): space group P2_1/c, 36 atoms in the primitive cell, 9.11 Å³ per atom, 2.94 g/cm³", "Neighbours: Be has 4 O (1 at 1.62, 1 at 1.65 and 2 at 1.69 Å) [BeO₄ tetrahedron, angles 105 to 114°]. Al has 6 O at 1.87 to 2.04 Å [AlO₆ octahedron, angles 79 to 100°]. H has 1 O at 0.97 Å, and faces 1 O at 2.22 Å (O–H···O 137°). Si has 4 O (1 at 1.64 and 3 at 1.66 Å) [SiO₄ tetrahedron]. O1 has 1 Si at 1.66 Å and 2 Be at 1.69 Å. O2 has 1 Be at 1.65 Å, 1 Si at 1.66 Å and 1 Al at 1.95 Å. O3 and O4 have 1 Si at 1.64 to 1.66 Å and 2 Al at 1.87 to 2.04 Å. O5 has 1 H at 0.97 Å, 1 Be at 1.62 Å and 1 Al at 1.89 Å. The shortest Be–Si distance is 2.79 Å, Be–Be 2.85 Å, Al–Al 2.88 Å, Be–Al 3.12 Å, Al–Si 3.17 Å and Si–Si 3.40 Å.", "DFT ends in this structure both from the starting structure and from a learned potential's guess.", "Formation energy: −2.665 eV per atom, from hcp Be (space group P6_3/mmc), fcc Al (space group Fm-3m), H₂ molecules, Si (space group Fd-3m) and O₂ molecules.", "Magnetism: no moments survive from a start with parallel spins.", "Band gap (BLYP): 5.43 eV, indirect, from the zone-boundary point k = (0, 0, 0.5) to Γ. The least direct gap is 5.55 eV, at Γ. Here k is in the reciprocal axes of the conventional cell."]}, "run_times": {"this_calculation": ["The learned potential PET-MAD, first guess at the structure, which DFT may not use (36 atoms): 20 s on 4 vCPUs (AMD EPYC).", "BLYP single point, 2 runs (36 atoms, 30 k-points, spin-polarised): 28 to 29 s each on 4 vCPUs (Intel Xeon).", "BLYP single point (36 atoms, 120 k-points): 17 s on 16 vCPUs (Intel Xeon).", "BLYP relaxation, 2 runs (36 atoms, 7 steps): 10 s (30 k-points) and 20 s (24 k-points) on 16 vCPUs (Intel Xeon).", "BLYP single point with band energies (36 atoms, 30 k-points, bands at 82 k-points): 8 s on 16 vCPUs (AMD EPYC).", "BLYP single point with band energies (36 atoms, 30 k-points, bands at 20 k-points): 16 s on 4 vCPUs (Intel Xeon).", "Together these used 21 vCPU-minutes."]}}